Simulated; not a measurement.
{"formula": "Pd7InP2Te2", "space_group": "I4/mmm", "property": "Bader charges", "method": {"name": "r²SCAN, with Bader's analysis of the density", "program": "our DFT code", "known_error": "In our tests on over 100 crystals, our DFT code's and VASP's mean charges of an element differed by 0.01 e in the median, and by about 0.3 e at most, in perchlorates, where our DFT code's match a calculation with all the electrons."}, "notes": ["Sites are numbered by element in the order of the structure's list, and are given only where an element's atoms differ by 0.05 e or more.", "A Bader charge is not an oxidation state: in a salt it's usually smaller, and in an alloy it also counts how the atoms share the space.", "Our own script averages the atoms' charges, and gives any maximum of the density on a bond between two like atoms of a non-metal or metalloid to those atoms.", "Electrons between the atoms, as in an electride, count as an atom's unless the density has a maximum there.", "The values leave out spin–orbit coupling."], "values": {"mean_charges_e": {"Pd": -0.17, "In": 0.8, "P": 0.08, "Te": 0.11}, "charges_of_unlike_sites_e": {"Pd1": -0.38, "Pd2": -0.1, "Pd3": -0.15}, "mean_basin_volumes_Å3": {"Pd": 17.4, "In": 15.0, "P": 16.4, "Te": 26.3}}, "structure": {"cell": {"a": 3.937, "c": 28.7}, "sites": [["Pd", "2a", 0, 0, 0], ["Pd", "4e", 0, 0, 0.198], ["Pd", "8g", 0, 0.5, 0.0738], ["In", "2b", 0, 0, 0.5], ["P", "4e", 0, 0, 0.1176], ["Te", "4e", 0, 0, 0.2929]], "relaxed_in": "r²SCAN", "starting_structure": "a calculated one from the Alexandria database"}, "ground_state": {"method": "r²SCAN", "program": "our DFT code", "energy_above_hull_meV_per_atom": 49, "magnetic_order": "none"}, "run_times": {"this_property": ["Our DFT code, r²SCAN single point with Bader charges (12 atoms, 400 k-points): 52 s on 4 vCPUs (Intel Xeon)."]}}